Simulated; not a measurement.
{"series": "The electrode's outermost Ta site at interface 1, in a stack of amorphous Al₂O₃ between TaN(001) electrodes with 4.8 more O per nm², by what takes it", "what_changes": "what takes it", "about": "These values are gathered from the members' own records, and the series may have further members that aren't given here. A pair of members is compared in the methods that have both. The methods disagree on it if two put it in opposite orders, each by more than any stated margin, and it's otherwise too close to tell if one is within that margin. Signs are counted likewise. A percentage is null where the mean size is within the margin. Agreement between methods doesn't show that they're right.", "quantities": [{"quantity": "the formation energy at the electrode's Fermi level, with atoms from their elements, in eV", "methods_and_checks": ["Plane-wave PAW DFT, with waves that fade out about a cutoff of 510 eV and end at 561, a shifted 2×2×1 k-mesh and 0.2 eV of Gaussian smearing, extrapolated to none. The meta-GGA r²SCAN relaxed all the atoms, and so did the screened hybrid HSE06 for a defect that was put over 3.5 Å into the oxide. The other values, with the meta-GGA LAK's and the GGA PBEsol's, are single points on r²SCAN's structures. Each functional's last run had a search for lower electronic states, and a free spin unless a note says otherwise. A hybrid gives the oxide the widest gap of these, and is the least suited to the metal. Against 10 measured barriers for electrons, in stacks with stoichiometric interfaces, HSE06 was 1.34 eV off on average (42% of their size), mostly too low. That failed our check, as it did no better between like cases than predicting no change. Against 8 measured barriers for electrons, in stacks with oxidised interfaces, HSE06 was 0.80 eV off on average (25% of their size), mostly too low. That failed our check, as it did no better between like cases than predicting no change. A defect's shift of the barrier had the measured sign in 9 of 9 cases in HSE06, as a median over sites, though 7 of those medians were under 0.1 eV. No formation energy or size of a shift was checked. The cell is neutral, so any charge on the defect comes from the electrodes, whose Fermi level sets it. Every value is for this cell's 8.0 × 10¹³ defects per cm², with no correction to a lone defect. Inside the oxide that density favours smaller charges, lowers a positive defect's levels and raises a negative one's. No value has vibrations or temperature. In r²SCAN this glass's bands lie about 0.4 eV higher in its middle than near its faces, which a charged defect feels, and which the given edges average out. The site lies in the electrode's outer plane at interface 1, where Ta130 had five N and one O."], "members": [{"member": "Al", "HSE06": -0.35, "LAK": -0.8, "r²SCAN": -0.52, "PBEsol": -0.12}, {"member": "La", "note": "In r²SCAN the bonding also changed over 5 Å from the defect (Al251–O301), which is particular to this model, and the bands' shifts include that dipole. Atoms there moved by up to 0.8 Å, so in another cell the energy could differ by half an eV or more.", "HSE06": -1.66, "LAK": -1.62, "r²SCAN": -1.73, "PBEsol": -1.32}, {"member": "a vacancy", "HSE06": 1.31, "LAK": 0.29, "r²SCAN": 1.05, "PBEsol": 1.53}], "agreement": {"margin": 0.05, "all methods": {"on_each_member's_sign": {"agree": 3, "disagree": 0}, "on_each_pair's_order": {"agree": 3, "disagree": 0}}, "LAK against HSE06": {"on_each_member's_sign": {"agree": 3, "disagree": 0}, "on_each_pair's_order": {"agree": 3, "disagree": 0}, "mean_difference": -0.477, "mean_absolute_difference_as_percent_of_the_mean_size": 45.5, "mean_absolute_difference_in_changes_between_members_as_percent_of_their_mean_size": 35.7}, "r²SCAN against HSE06": {"on_each_member's_sign": {"agree": 3, "disagree": 0}, "on_each_pair's_order": {"agree": 3, "disagree": 0}, "mean_difference": -0.167, "mean_absolute_difference_as_percent_of_the_mean_size": 15.1, "mean_absolute_difference_in_changes_between_members_as_percent_of_their_mean_size": 6.4}, "PBEsol against HSE06": {"on_each_member's_sign": {"agree": 3, "disagree": 0}, "on_each_pair's_order": {"agree": 3, "disagree": 0}, "mean_difference": 0.263, "mean_absolute_difference_as_percent_of_the_mean_size": 23.8, "mean_absolute_difference_in_changes_between_members_as_percent_of_their_mean_size": 4.0}}}, {"quantity": "the shift of the electron barrier at the nearer interface, in eV", "methods_and_checks": ["Plane-wave PAW DFT, with waves that fade out about a cutoff of 510 eV and end at 561, a shifted 2×2×1 k-mesh and 0.2 eV of Gaussian smearing, extrapolated to none. The meta-GGA r²SCAN relaxed all the atoms, and so did the screened hybrid HSE06 for a defect that was put over 3.5 Å into the oxide. The other values, with the meta-GGA LAK's and the GGA PBEsol's, are single points on r²SCAN's structures. Each functional's last run had a search for lower electronic states, and a free spin unless a note says otherwise. A hybrid gives the oxide the widest gap of these, and is the least suited to the metal. Against 10 measured barriers for electrons, in stacks with stoichiometric interfaces, HSE06 was 1.34 eV off on average (42% of their size), mostly too low. That failed our check, as it did no better between like cases than predicting no change. Against 8 measured barriers for electrons, in stacks with oxidised interfaces, HSE06 was 0.80 eV off on average (25% of their size), mostly too low. That failed our check, as it did no better between like cases than predicting no change. A defect's shift of the barrier had the measured sign in 9 of 9 cases in HSE06, as a median over sites, though 7 of those medians were under 0.1 eV. No formation energy or size of a shift was checked. The cell is neutral, so any charge on the defect comes from the electrodes, whose Fermi level sets it. Every value is for this cell's 8.0 × 10¹³ defects per cm², with no correction to a lone defect. Inside the oxide that density favours smaller charges, lowers a positive defect's levels and raises a negative one's. No value has vibrations or temperature. In r²SCAN this glass's bands lie about 0.4 eV higher in its middle than near its faces, which a charged defect feels, and which the given edges average out. The site lies in the electrode's outer plane at interface 1, where Ta130 had five N and one O."], "members": [{"member": "Al", "HSE06": -0.06, "LAK": -0.05, "r²SCAN": -0.04, "PBEsol": -0.02}, {"member": "La", "note": "In r²SCAN the bonding also changed over 5 Å from the defect (Al251–O301), which is particular to this model, and the bands' shifts include that dipole. Atoms there moved by up to 0.8 Å, so in another cell the energy could differ by half an eV or more.", "HSE06": -0.14, "LAK": -0.14, "r²SCAN": -0.13, "PBEsol": -0.1}, {"member": "a vacancy", "HSE06": 0.23, "LAK": 0.23, "r²SCAN": 0.24, "PBEsol": 0.25}], "agreement": {"margin": 0.02, "all methods": {"on_each_member's_sign": {"agree": 2, "disagree": 0, "too_close_to_tell": 1}, "on_each_pair's_order": {"agree": 3, "disagree": 0}}, "LAK against HSE06": {"on_each_member's_sign": {"agree": 3, "disagree": 0}, "on_each_pair's_order": {"agree": 3, "disagree": 0}, "mean_difference": 0.00333, "mean_absolute_difference_as_percent_of_the_mean_size": 2.3, "mean_absolute_difference_in_changes_between_members_as_percent_of_their_mean_size": 2.7}, "r²SCAN against HSE06": {"on_each_member's_sign": {"agree": 3, "disagree": 0}, "on_each_pair's_order": {"agree": 3, "disagree": 0}, "mean_difference": 0.0133, "mean_absolute_difference_as_percent_of_the_mean_size": 9.3, "mean_absolute_difference_in_changes_between_members_as_percent_of_their_mean_size": 2.7}, "PBEsol against HSE06": {"on_each_member's_sign": {"agree": 2, "disagree": 0, "too_close_to_tell": 1}, "on_each_pair's_order": {"agree": 3, "disagree": 0}, "mean_difference": 0.0333, "mean_absolute_difference_as_percent_of_the_mean_size": 23.3, "mean_absolute_difference_in_changes_between_members_as_percent_of_their_mean_size": 5.4}}}]}